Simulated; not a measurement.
{"formula": "C17H12Cl2N2O2Pb", "space_group": "P-1", "property": "band gap under pressure", "method": {"name": "r²SCAN+rVV10, from cells of slightly less and more volume with the shape and atoms relaxed, at 0 K", "program": "dft", "known_error": "In our tests of r²SCAN on nine mostly stiff crystals without moments, the gap's dE/d ln V was on average 1.0 eV from the measured one and its dE/dP 7 meV per GPa, though a soft crystal's error per GPa can be many times that."}, "notes": ["Its molecules, chains or layers are only weakly bound to one another, so the modulus, and any slope per GPa, is rough.", "The slopes leave out spin–orbit coupling, which can change them.", "The remaining notes are on the crystal's structure and ground state.", "The gap in r²SCAN+rVV10 is typically 20 to 30% too narrow, by our tests."], "caution": "Some of these results are doubtful; see the notes after them.", "values": {"gap_slope_with_pressure_meV_per_GPa": -31.1, "gap_slope_with_log_volume_eV": 0.42, "least_direct_gap_slope_with_log_volume_eV": 0.25, "hydrostatic_bulk_modulus_GPa": 13.4}, "structure": {"cell": {"a": 8.143, "b": 9.481, "c": 10.772, "alpha": 96.2, "beta": 90.82, "gamma": 93.34}, "sites": [["N", "2i", 0.0831, 0.2263, 0.3364], ["N", "2i", 0.2801, 0.1698, 0.5304], ["H", "2i", 0.0235, 0.63, 0.7643], ["H", "2i", 0.0605, 0.8701, 0.272], ["H", "2i", 0.1051, 0.0702, 0.9058], ["H", "2i", 0.1496, 0.8135, 0.9263], ["H", "2i", 0.1373, 0.4594, 0.0411], ["H", "2i", 0.1663, 0.8306, 0.4247], ["H", "2i", 0.2346, 0.6647, 0.1917], ["H", "2i", 0.259, 0.4285, 0.8305], ["H", "2i", 0.3441, 0.7874, 0.602], ["H", "2i", 0.4532, 0.8362, 0.1295], ["H", "2i", 0.4262, 0.2396, 0.684], ["H", "2i", 0.4764, 0.992, 0.7363], ["Pb", "2i", 0.2501, 0.4168, 0.4774], ["C", "2i", 0.0069, 0.7422, 0.7603], ["C", "2i", 0.0423, 0.9803, 0.2613], ["C", "2i", 0.0515, 0.9863, 0.8385], ["C", "2i", 0.0769, 0.8448, 0.8501], ["C", "2i", 0.1086, 0.0896, 0.3482], ["C", "2i", 0.2083, 0.0592, 0.4566], ["C", "2i", 0.2318, 0.5354, 1.015], ["C", "2i", 0.2274, 0.9199, 0.4817], ["C", "2i", 0.2862, 0.6506, 0.0993], ["C", "2i", 0.3004, 0.5172, 0.8977], ["C", "2i", 0.3246, 0.8948, 0.5824], ["C", "2i", 0.3722, 0.1454, 0.6287], ["C", "2i", 0.4085, 0.7462, 0.0653], ["C", "2i", 0.3989, 0.0093, 0.6574], ["C", "2i", 0.4233, 0.6124, 0.8604], ["C", "2i", 0.4766, 0.7273, 0.9475], ["C", "2i", 0.5127, 0.4158, 0.2697], ["O", "2i", 0.4344, 0.3155, 0.3157], ["O", "2i", 0.4573, 0.462, 0.6727], ["Cl", "2i", 0.0132, 0.6086, 0.3505], ["Cl", "2i", 0.3646, 0.1496, 0.0802]], "relaxed_in": "r²SCAN+rVV10", "starting_structure": "a measured one from the Crystallography Open Database"}, "ground_state": {"method": "r²SCAN+rVV10", "program": "dft", "energy_above_hull_meV_per_atom": 235, "band_gap_eV": 2.66, "band_gap_with_spin_orbit_eV": 2.63, "magnetic_order": "none"}, "notes_on_the_results": {"notes": ["With 2% less and more volume (steps of 0.02 in ln V), and the shape and atoms relaxed, the pressure changes by +0.29 and −0.25 GPa, which is a bulk modulus of 13.4 GPa. Each 1% of volume changes a by 0.47%, b by 0.37% and c by 0.15%, and the angles too.", "The r²SCAN+rVV10 gap changes by −8 meV when squeezed and by +8 meV when stretched, so dE/d ln V is 0.42 eV and dE/dP is −31.1 meV per GPa.", "The least direct gap changes by −5 meV when squeezed and by +5 meV when stretched, so its dE/d ln V is 0.25 eV and its dE/dP is −18.9 meV per GPa.", "A slope of under 1 eV in the volume is within the method's error, so even its sign is unsure."]}, "run_times": {"this_property": ["r²SCAN+rVV10 relaxation in a fixed cell, 11 runs (72 atoms, 48 k-points): from 30 s (4 steps) to 3.3 min (10 steps) on 16 vCPUs, summing to 16 min.", "r²SCAN+rVV10 single point with band energies, 3 runs (72 atoms, 12 k-points): from 16 s (bands at 29 k-points) to 31 s (bands at 53 k-points) on 16 vCPUs, summing to 68 s.", "Together these used 4.7 vCPU-hours."]}}